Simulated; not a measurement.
{"molecule": "SiMe3(NEtMe)", "what": "How (ethylmethylamino)trimethylsilane ionises, takes up an electron and breaks into ions, in the gas", "formula": "C6H17NSi", "ligands": {"Me": "methyl", "NEtMe": "ethylmethylamido"}, "about": "Each species is calculated as one molecule in vacuum, in its lowest form found. Molecules are chosen to fill series, and some have never been made.", "series": ["The ions of Si(NEtMe)X3, in the gas", "The ions of SiMe3X, in the gas", "Ions by the loss of X from Si(NEtMe)X3, in the gas", "Ions by the loss of Me from SiMe3X, in the gas", "Ions by the loss of NEtMe from Si(NEtMe)X3, in the gas", "Ions by the loss of X from SiMe3X, in the gas"], "method": {"program": "PySCF 2.15.1, with density fitting. Our own code converges most of its orbitals, by direct minimisation, moves the atoms, and does some of its sums in a faster order.", "structures": "Relaxed in ωB97X-D3(BJ) and def2-TZVP (def2-SVP on C and H past 12 atoms), with core potentials beyond Kr, and with diffuse s and p functions for an anion. Differences of its forces gave the harmonic vibrations. Hirshfeld's charges and spins rest on spherical, spin-restricted Hartree–Fock atoms in their ground configurations, with fractional fillings.", "search": "A neutral's shapes, conformers and spins were searched with the learned potential OrbMol-v2, and then with DFT. Each ion was relaxed in its likely spins, first in def2-SVP, from the neutral's structure, from forms that the potential proposed and, with up to 8 atoms, from stretched and bent ones. It's the lowest form that any start reached, even if its bonds changed. Other isomers weren't searched for, and may lie lower.", "energies": "Differences of single points on those structures, with all electrons and scalar relativity (X2C), in x2c-TZVPPall with diffuse s, p and d functions (on H, x2c-TZVPall with a diffuse s). Each electronic state is the lowest found in ωB97X-D3(BJ), and the other methods start from it. Open shells are unrestricted, and so is a singlet where that was found to lower it. The main method is ωB97M-V, whose VV10 term is added after convergence, and B2GP-PLYP is a double hybrid. Each species has the spin that is lowest in ωB97M-V, unless all three other functionals put another lower. PBE0, and r²SCAN more so, tend to spread a hole or an extra electron too widely, which makes such ions too stable. An anion counts only if it holds its electron, in ωB97M-V and at its own structure, since the energy of one that doesn't depends on the basis.", "CCSD(T)": "On BHandHLYP's determinant of the same state, in x2c-QZVPPall with diffuse s to f functions (on H, x2c-TZVPPall with diffuse s and p). The empty orbitals are cut to the natural ones with fillings over about 10⁻⁴, and MP2 adds the rest. The valence is correlated, with the outer core of groups 1 to 12 and the filled d shell of groups 13 and 14. It isn't extrapolated to a complete basis.", "shared_terms": "Every method's value includes the same spin–orbit shift, from two-component X2C with Boettger's screening, in a split-valence basis, with 30% exact and 70% non-collinear Slater exchange, whose spin part is scaled where a transition metal's spin would otherwise change. In tests that scaling itself lowered a state by up to 0.14 eV (2% of an ionisation energy), and which states had it isn't recorded. The shift can also miss much of a degenerate level's lowering, which matters most in small radicals of heavy metals. Adiabatic values and thresholds are for 0 K, with the same unscaled zero-point energies. Vertical ones have none. An affinity is positive where the anion lies below the neutral.", "neutrals_whose_search_was_refined_in_PBE0-D3(BJ)_in_dft": ["SiMe3(NEtMe)", "SiMe2(NEtMe)", "CH3", "SiMe3", "NEtMe"]}, "checks_against_measurements": ["On 58 measured vertical ionisation energies of main-group molecules (all closed-shell, and mostly halides, hydrides and organics), ωB97M-V is off by a mean of 0.14 eV (1.3%), which passes the limit of 3% that was set beforehand, as do its trends. It had no case like this one, so this counts as unchecked.", "On 34 measured adiabatic ionisation energies of main-group molecules (mostly small hydrides, halides and alkyls, and none of Ga, In, Sn or Zn), ωB97M-V is off by a mean of 0.16 eV (1.6%), which passes the limit of 3% that was set beforehand, as do its trends. It had no case like this one, so this counts as unchecked.", "On 16 measured thresholds of dissociative ionisation (of halomethanes, three hydrides and three carbonyls), ωB97M-V is off by a mean of 0.25 eV (2.1%), which passes the limit of 3% that was set beforehand, as do its trends. It had no case like this one, so this counts as unchecked.", "Vertical affinities and the other thresholds have no check of their own."], "check_of_the_search": "120 of these molecules, of up to 25 atoms, were drawn at random and calculated again from other starts, with twice the search. Of 63 main-group ones, 59 kept their ionisation energies and adiabatic affinity within 0.05 eV (about 0.5% of an ionisation energy), and in 1 a value changed by over 0.2 eV or only one search found the ion. Of 57 with a transition metal, 54 kept their ionisation energies and adiabatic affinity within 0.05 eV (about 0.5% of an ionisation energy), and in none a value changed by over 0.2 eV or only one search found the ion.", "check_in_a_second_code": "Psi4 1.11 repeated ωB97M-V's single points for 56 small molecules drawn at random, from its own first guess and with no search for the electronic state. Of 99 adiabatic ionisation energies and affinities, 88 agree within 0.02 eV (about 0.2% of an ionisation energy, or 1% of an affinity), and 9 differ by over 0.1 eV. In 8 of those Psi4's total energies are the higher, as they would be if it stopped in a higher state. The median difference is 0.3 meV. ", "ionisation": {"vertical_ionisation_energy": {"eV": {"ωB97M-V": 7.9, "PBE0-D3(BJ)": 7.68, "r²SCAN-D4": 7.56, "B2GP-PLYP-D3(BJ)": 7.89, "CCSD(T)": 7.99}, "agreement": "They agree on its sign, and span 0.43 eV (5% of ωB97M-V's).", "of_which_eV": {"spin–orbit": 0.0}}, "adiabatic_ionisation_energy": {"eV": {"ωB97M-V": 7.44, "PBE0-D3(BJ)": 7.26, "r²SCAN-D4": 7.16, "B2GP-PLYP-D3(BJ)": 7.42, "CCSD(T)": 7.53}, "agreement": "They agree on its sign, and span 0.37 eV (5% of ωB97M-V's).", "of_which_eV": {"zero-point": -0.01, "spin–orbit": 0.0}}, "the_ion's_relaxation_from_the_neutral's_structure_in_ωB97M-V_eV": -0.46, "the_orbital_that_is_emptied_in_ωB97M-V": {"percent_on": {"N 2p": 68, "C 2p": 15, "H 1s": 12}, "rms_radius_Å": 1.7, "without_that_electron_it_is_a": "doublet"}}, "attachment": {"notes": ["At the neutral's structure, SiMe3(NEtMe)⁻ isn't bound in these calculations, so no vertical affinity is given.", "No form of SiMe3(NEtMe)⁻ was found that holds its electron and lies less than 1 eV above SiMe3(NEtMe), in ωB97X-D3(BJ) and without zero-point energy."]}, "breaking": {"a_threshold_is": "The least energy that an electron has to bring, for two parts at rest in their lowest forms. An ion can appear later than that, since no barrier or rate of breaking is calculated, and attachment happens only at the molecule's resonances, which aren't calculated either. A negative threshold means that the step gives out energy. To break a bond into neutrals or an ion pair, an electron usually has to excite the molecule first, which can take several eV more than the energy given. Only the breaks that are listed were calculated, and another, such as one within a ligand or the loss of H2 or HX, may need less.", "breaks": [{"parts": [{"species": "SiMe2(NEtMe)", "name": "(ethylmethylamido)dimethylsilicon", "spins": {"SiMe2(NEtMe)": "doublet", "SiMe2(NEtMe)⁺": "singlet", "SiMe2(NEtMe)⁻": "singlet"}, "in_ωB97M-V_eV": {"adiabatic ionisation energy": 5.25, "adiabatic electron affinity": 0.93}}, {"species": "CH3", "name": "methyl radical", "spins": {"CH3": "doublet", "CH3⁺": "singlet", "CH3⁻": "singlet"}, "in_ωB97M-V_eV": {"adiabatic ionisation energy": 9.74, "adiabatic electron affinity": 0.05}}], "thresholds": [{"bond dissociation energy at 0 K": "SiMe3(NEtMe) → SiMe2(NEtMe) + CH3", "eV": {"ωB97M-V": 3.94, "PBE0-D3(BJ)": 3.7, "r²SCAN-D4": 3.52, "B2GP-PLYP-D3(BJ)": 3.76, "CCSD(T)": 3.85}, "agreement": "They agree on its sign, and span 0.42 eV (11% of ωB97M-V's).", "of_which_eV": {"zero-point": -0.21, "spin–orbit": 0.0}}, {"dissociative ionisation": "e⁻ + SiMe3(NEtMe) → SiMe2(NEtMe)⁺ + CH3 + 2 e⁻", "eV": {"ωB97M-V": 9.19, "PBE0-D3(BJ)": 9.12, "r²SCAN-D4": 8.98, "B2GP-PLYP-D3(BJ)": 9.07, "CCSD(T)": 9.22}, "agreement": "They agree on its sign, and span 0.24 eV (3% of ωB97M-V's).", "of_which_eV": {"zero-point": -0.17, "spin–orbit": 0.0}, "dissociation_energy_of_SiMe3(NEtMe)⁺_into_these_in_ωB97M-V_eV": 1.75}, {"dissociative ionisation": "e⁻ + SiMe3(NEtMe) → SiMe2(NEtMe) + CH3⁺ + 2 e⁻", "eV": {"ωB97M-V": 13.67, "PBE0-D3(BJ)": 13.69, "r²SCAN-D4": 13.67, "B2GP-PLYP-D3(BJ)": 13.54, "CCSD(T)": 13.66}, "agreement": "They agree on its sign, and span 0.15 eV (1% of ωB97M-V's).", "of_which_eV": {"zero-point": -0.17, "spin–orbit": 0.0}, "dissociation_energy_of_SiMe3(NEtMe)⁺_into_these_in_ωB97M-V_eV": 6.24}, {"dissociative attachment": "e⁻ + SiMe3(NEtMe) → SiMe2(NEtMe)⁻ + CH3", "eV": {"ωB97M-V": 3.01, "PBE0-D3(BJ)": 2.98, "r²SCAN-D4": 2.84, "B2GP-PLYP-D3(BJ)": 3.0, "CCSD(T)": 2.94}, "agreement": "They agree on its sign, and span 0.17 eV (6% of ωB97M-V's).", "of_which_eV": {"zero-point": -0.29, "spin–orbit": 0.0}}, {"dissociative attachment": "e⁻ + SiMe3(NEtMe) → SiMe2(NEtMe) + CH3⁻", "eV": {"ωB97M-V": 3.89, "PBE0-D3(BJ)": 3.77, "r²SCAN-D4": 3.65, "B2GP-PLYP-D3(BJ)": 3.81, "CCSD(T)": 3.8}, "agreement": "They agree on its sign, and span 0.24 eV (6% of ωB97M-V's).", "of_which_eV": {"zero-point": -0.24, "spin–orbit": 0.0}}, {"ion pair": "e⁻ + SiMe3(NEtMe) → SiMe2(NEtMe)⁺ + CH3⁻ + e⁻", "eV": {"ωB97M-V": 9.14, "PBE0-D3(BJ)": 9.19, "r²SCAN-D4": 9.11, "B2GP-PLYP-D3(BJ)": 9.12, "CCSD(T)": 9.17}, "agreement": "They agree on its sign, and span 0.08 eV (1% of ωB97M-V's).", "of_which_eV": {"zero-point": -0.2, "spin–orbit": 0.0}}]}, {"parts": [{"species": "SiMe3", "name": "trimethylsilyl radical", "spins": {"SiMe3": "doublet", "SiMe3⁺": "singlet", "SiMe3⁻": "singlet"}, "in_ωB97M-V_eV": {"adiabatic ionisation energy": 6.05, "adiabatic electron affinity": 0.92}}, {"species": "NEtMe", "name": "ethylmethylaminyl radical", "spins": {"NEtMe": "doublet", "NEtMe⁺": "singlet", "NEtMe⁻": "singlet"}, "in_ωB97M-V_eV": {"adiabatic ionisation energy, to NEtMe⁺ (rearranged)": 5.19, "adiabatic electron affinity": 0.57}, "notes": ["NEtMe⁺ has 1 stretched or broken C–H bond (1.97 Å) and 1 new N–H contact at a bonding distance (1.02 Å).", "In the search's def2-SVP, the lowest form with the neutral's bonds is a triplet 3.6 eV higher, which may not be a minimum."]}], "thresholds": [{"bond dissociation energy at 0 K": "SiMe3(NEtMe) → SiMe3 + NEtMe", "eV": {"ωB97M-V": 4.1, "PBE0-D3(BJ)": 3.8, "r²SCAN-D4": 3.66, "B2GP-PLYP-D3(BJ)": 4.01, "CCSD(T)": 4.1}, "agreement": "They agree on its sign, and span 0.44 eV (11% of ωB97M-V's).", "of_which_eV": {"zero-point": -0.17, "spin–orbit": 0.0}}, {"dissociative ionisation": "e⁻ + SiMe3(NEtMe) → SiMe3⁺ + NEtMe + 2 e⁻", "eV": {"ωB97M-V": 10.15, "PBE0-D3(BJ)": 10.04, "r²SCAN-D4": 9.95, "B2GP-PLYP-D3(BJ)": 10.18, "CCSD(T)": 10.36}, "agreement": "They agree on its sign, and span 0.41 eV (4% of ωB97M-V's).", "of_which_eV": {"zero-point": -0.19, "spin–orbit": 0.0}, "dissociation_energy_of_SiMe3(NEtMe)⁺_into_these_in_ωB97M-V_eV": 2.71}, {"dissociative ionisation": "e⁻ + SiMe3(NEtMe) → SiMe3 + NEtMe⁺ (rearranged) + 2 e⁻", "eV": {"ωB97M-V": 9.3, "PBE0-D3(BJ)": 9.08, "r²SCAN-D4": 9.03, "B2GP-PLYP-D3(BJ)": 9.18, "CCSD(T)": 9.32}, "agreement": "They agree on its sign, and span 0.29 eV (3% of ωB97M-V's).", "of_which_eV": {"zero-point": -0.04, "spin–orbit": 0.0}, "dissociation_energy_of_SiMe3(NEtMe)⁺_into_these_in_ωB97M-V_eV": 1.86}, {"dissociative attachment": "e⁻ + SiMe3(NEtMe) → SiMe3⁻ + NEtMe", "eV": {"ωB97M-V": 3.18, "PBE0-D3(BJ)": 3.08, "r²SCAN-D4": 2.97, "B2GP-PLYP-D3(BJ)": 3.24, "CCSD(T)": 3.18}, "agreement": "They agree on its sign, and span 0.27 eV (8% of ωB97M-V's).", "of_which_eV": {"zero-point": -0.23, "spin–orbit": 0.0}}, {"dissociative attachment": "e⁻ + SiMe3(NEtMe) → SiMe3 + NEtMe⁻", "eV": {"ωB97M-V": 3.54, "PBE0-D3(BJ)": 3.31, "r²SCAN-D4": 3.16, "B2GP-PLYP-D3(BJ)": 3.44, "CCSD(T)": 3.47}, "agreement": "They agree on its sign, and span 0.38 eV (11% of ωB97M-V's).", "of_which_eV": {"zero-point": -0.25, "spin–orbit": 0.0}}, {"ion pair": "e⁻ + SiMe3(NEtMe) → SiMe3⁻ + NEtMe⁺ (rearranged) + e⁻", "eV": {"ωB97M-V": 8.37, "PBE0-D3(BJ)": 8.36, "r²SCAN-D4": 8.34, "B2GP-PLYP-D3(BJ)": 8.41, "CCSD(T)": 8.4}, "agreement": "They agree on its sign, and span 0.07 eV (1% of ωB97M-V's).", "of_which_eV": {"zero-point": -0.1, "spin–orbit": 0.0}}]}], "notes": ["In ωB97M-V the lowest dissociative ionisation here is e⁻ + SiMe3(NEtMe) → SiMe2(NEtMe)⁺ + CH3 + 2 e⁻, at 9.19 eV. Another is lower in PBE0-D3(BJ).", "In ωB97M-V the lowest dissociative attachment here is e⁻ + SiMe3(NEtMe) → SiMe2(NEtMe)⁻ + CH3, at 3.01 eV. It's the lowest in the other methods too."]}, "structures": [{"species": "SiMe3(NEtMe)", "spin": "singlet", "in_ωB97X-D3(BJ)": {"parts": [{"part": "Si", "count": 1, "Hirshfeld_charge_e": 0.41}, {"part": "Me", "count": 3, "distances_Å": {"Si–C": 1.878}, "Hirshfeld_charge_e": -0.11}, {"part": "NEtMe", "count": 1, "distances_Å": {"Si–N": 1.733}, "Hirshfeld_charge_e": -0.11}], "angles_degrees": {"C–Si–C": [108, 109, 110], "C–Si–N": [109, 112]}, "zero_point_energy_eV": 6.077, "atoms_Å": "Si 0.000 0.000 0.000; C -1.050 -0.273 1.533; H -0.421 -0.492 2.412; H -1.660 0.615 1.764; H -1.737 -1.124 1.396; C 1.096 1.493 0.265; H 0.515 2.403 0.484; H 1.760 1.309 1.125; H 1.731 1.692 -0.612; C 1.060 -1.524 -0.246; H 1.697 -1.693 0.638; H 1.716 -1.410 -1.124; H 0.455 -2.433 -0.391; C -2.439 2.287 -1.132; C -1.301 1.598 -1.889; N -0.970 0.263 -1.413; C -1.920 -0.763 -1.801; H -3.363 1.689 -1.160; H -2.169 2.438 -0.074; H -2.665 3.273 -1.569; H -1.562 1.530 -2.962; H -0.399 2.227 -1.838; H -2.030 -0.798 -2.901; H -2.929 -0.620 -1.368; H -1.564 -1.753 -1.478"}}, {"species": "SiMe3(NEtMe)⁺", "spin": "doublet", "⟨S²⟩_in_ωB97M-V": 0.75, "starts_relaxed": {"by the learned potential": 28, "by DFT": 3}, "in_ωB97X-D3(BJ)": {"parts": [{"part": "Si", "count": 1, "Hirshfeld_charge_e": 0.46, "Hirshfeld_spin": 0.03}, {"part": "Me", "count": 3, "distances_Å": {"Si–C": 1.848}, "Hirshfeld_charge_e": -0.01, "Hirshfeld_spin": 0.0}, {"part": "NEtMe", "count": 1, "distances_Å": {"Si–N": 1.863}, "Hirshfeld_charge_e": 0.56, "Hirshfeld_spin": 0.92}], "angles_degrees": {"C–Si–C": [114], "C–Si–N": [103, 104, 106]}, "zero_point_energy_eV": 6.069, "atoms_Å": "Si 0.000 0.000 0.000; C -1.340 0.960 0.835; H -1.721 0.473 1.745; H -0.916 1.931 1.142; H -2.184 1.177 0.163; C 0.534 0.728 -1.616; H 0.950 1.730 -1.419; H 1.318 0.142 -2.117; H -0.313 0.856 -2.309; C 1.397 -0.482 1.118; H 2.141 -1.120 0.617; H 1.044 -0.995 2.025; H 1.916 0.437 1.437; C -1.861 -2.729 1.406; C -2.029 -2.103 0.010; N -0.745 -1.639 -0.478; C 0.001 -2.548 -1.310; H -1.172 -3.585 1.378; H -2.843 -3.085 1.748; H -1.487 -1.994 2.134; H -2.437 -2.842 -0.697; H -2.709 -1.241 0.065; H -0.469 -2.568 -2.312; H -0.054 -3.570 -0.900; H 1.045 -2.229 -1.410"}}], "run_times": ["ωB97X-D3(BJ) relaxations of a neutral species, with its vibrations, and its single points in four functionals and with spin–orbit coupling, and its ions at that structure, its Hartree–Fock orbitals and its dipole in small fields, in PySCF, 2 runs (21 to 25 atoms): 898 to 1,044 s each on 8 vCPUs (AMD EPYC, Intel Xeon).", "CCSD(T) in a quadruple-zeta basis, in PySCF, 3 runs (25 atoms): 1,030 to 10,535 s each on 32 vCPUs (AMD EPYC, Intel Xeon).", "search over the ions' shapes, conformers and spins, with the learned potential OrbMol-v2, 5 runs (4 to 25 atoms): 24 to 159 s each on 4 vCPUs (AMD EPYC).", "ωB97X-D3(BJ) relaxations of a cation, with its vibrations, and its single points in four functionals and with spin–orbit coupling, in PySCF, 2 runs (21 to 25 atoms): 479 to 1,245 s each on 8 vCPUs (Intel Xeon).", "ωB97X-D3(BJ) relaxations of an anion, in PySCF (25 atoms): 204 s on 8 vCPUs (AMD EPYC).", "CCSD(T) in a quadruple-zeta basis, in PySCF, 6 runs (21 atoms): 653 to 7,860 s each on 16 vCPUs (AMD EPYC).", "ωB97X-D3(BJ) relaxations of an anion, with its vibrations, and its single points in four functionals and with spin–orbit coupling, in PySCF (21 atoms): 854 s on 8 vCPUs (AMD EPYC).", "ωB97X-D3(BJ) relaxations of a neutral species, with its vibrations, and its single points in four functionals and with spin–orbit coupling, and its ions at that structure, its Hartree–Fock orbitals and its dipole in small fields, in PySCF, 3 runs (4 to 13 atoms): 35 to 809 s each on 4 vCPUs (AMD EPYC).", "CCSD(T) in a quadruple-zeta basis, in PySCF, 3 runs (4 atoms): 9 to 14 s each on 4 vCPUs (AMD EPYC).", "ωB97X-D3(BJ) relaxations of a cation, with its vibrations, and its single points in four functionals and with spin–orbit coupling, in PySCF, 3 runs (4 to 13 atoms): 17 to 528 s each on 4 vCPUs (AMD EPYC).", "ωB97X-D3(BJ) relaxations of an anion, with its vibrations, and its single points in four functionals and with spin–orbit coupling, in PySCF, 3 runs (4 to 13 atoms): 29 to 595 s each on 4 vCPUs (AMD EPYC).", "CCSD(T) in a quadruple-zeta basis, in PySCF, 6 runs (12 to 13 atoms): 51 to 526 s each on 8 vCPUs (AMD EPYC)."]}